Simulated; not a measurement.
{"formula": "CaNiO(AsO4)", "space_group": "P2_12_12_1", "property": "orbital make-up of the electronic states", "method": {"name": "r²SCAN+U (U = 2.4 eV on Ni), with Löwdin's projections of the states", "program": "our DFT code", "known_error": "In our tests on eleven compounds of Cr to Ni, VASP's U, which acts on other orbitals than our DFT code's, gave the d states 1 to 9 points more of the valence edge, in one made the lowest empty state another band's, and moved the d states' centre up by up to 0.4 eV and the anion's p down by up to 0.6 in the five where those were compared, while another choice of orbitals often changes a share by 10 to 60% of itself."}, "notes": ["Our DFT code projects the states on free atoms' orbitals, made orthogonal by Löwdin's method, and our own script averages over energy, so counts and shares are approximate.", "A shell's centre is the mean energy of the middle 80% of its filled states, over all its element's atoms, and its marks are the means around their 10% and 90% points. Its count includes its share of the bonds, so a formally empty shell has one too.", "What a shell has below the lowest energy that is counted, as in the 2s bands of N, O and F, is left out, so its count can be short.", "Energies are from the valence-band top, and states are counted down to −12 eV, or −17 for As 4s. A shell may have gaps between its marks, so its centre is a mean and needn't be a level. Weight in a distant band can pull a mark far out, and the centre too.", "The U lowers the filled states of the shell that it acts on and raises the empty ones, so these figures depend on its size.", "The shares of the highest filled and the lowest empty state are means over any states that are degenerate with them. Those within 0.3 eV can differ, since a flatter band nearby can outweigh that state.", "The rest of the states lies in shells that aren't named, such as most elements' outer s, or in no orbital, as between the atoms. Most metals' empty p shells aren't projected on, so their neighbours' counts and shares take in part of that weight.", "The empty d shell of Ca is projected on for the shares, and not for the counts.", "The d shell of Ca is wide enough to take in part of the neighbours' states, so its weight in the filled states can be too high.", "The remaining notes are on the crystal's structure and ground state.", "In our tests on oxides, the gap in r²SCAN with a U missed measured ones by 0.5 eV on average, and was about as often too wide as too narrow.", "r²SCAN+U can choose the wrong magnetic order, or give one to a crystal that really has none."], "caution": "The crystal's structure or ground state is in some doubt; see the notes after the results.", "structure": {"cell": {"a": 5.77, "b": 7.459, "c": 8.757}, "sites": [["Ca", "4a", 0.0275, 0.1617, 0.1639], ["Ni", "4a", 0.2465, 0.2545, 0.5034], ["As", "4a", 0.0159, 0.5962, 0.7025], ["O", "4a", 0.0016, 0.1274, 0.4232], ["O", "4a", 0.0092, 0.9123, 0.9132], ["O", "4a", 0.0772, 0.7648, 0.5825], ["O", "4a", 0.2429, 0.1209, 0.7072], ["O", "4a", 0.2467, 0.4157, 0.317]], "relaxed_in": "r²SCAN+U (U = 2.4 eV on Ni)", "starting_structure": "a calculated one from the Alexandria database"}, "values": {"filled_shells": {"Ni 3d": {"electrons_per_atom": 8.0, "centre_eV": -3.62, "lower_mark_eV": -5.8, "upper_mark_eV": -1.5}, "As 4s": {"electrons_per_atom": 0.5, "centre_eV": -9.49, "lower_mark_eV": -9.8, "upper_mark_eV": -7.4}, "As 4p": {"electrons_per_atom": 1.2, "centre_eV": -5.76, "lower_mark_eV": -6.9, "upper_mark_eV": -3.5}, "O 2p": {"electrons_per_atom": 5.0, "centre_eV": -3.32, "lower_mark_eV": -6.6, "upper_mark_eV": -1.1}}, "shares_within_0.3_eV_of_the_valence_band_top_percent": {"O 2p": 75, "Ni 3d": 21, "Ca 3d": 2, "the rest": 2}, "shares_within_0.3_eV_of_the_conduction_band_bottom_percent": {"O 2p": 51, "Ni 3d": 36, "As 4p": 2, "Ca 3d": 2, "As 4s": 1, "the rest": 8}, "shares_of_the_highest_filled_state_percent": {"O 2p": 71, "Ni 3d": 25, "Ca 3d": 2, "the rest": 2}, "shares_of_the_lowest_empty_state_percent": {"O 2p": 48, "Ni 3d": 37, "As 4p": 3, "Ca 3d": 2, "As 4s": 1, "the rest": 10}, "other_spins_edge_below_the_valence_band_top_eV": 0.1, "other_spins_edge_above_the_conduction_band_bottom_eV": 1.78, "top_and_bottom_have_opposite_spins": true}, "ground_state": {"method": "r²SCAN+U", "program": "our DFT code", "energy_above_hull_meV_per_atom": 55, "magnetic_order": "ferromagnetic"}, "notes_on_the_results": {"notes": ["The remaining notes are on the crystal's structure and ground state.", "The electrons with a U may settle in several states, and this is the lowest that a search found in this cell."]}, "run_times": {"this_property": ["Our DFT code, r²SCAN+U single point with density of states, 2 runs (32 atoms, 80 k-points, 560-point k-mesh for the density of states, spin-polarised): 6.0 to 6.6 min each on 16 vCPUs (AMD EPYC).", "Of these, the runs added for the analysis of the shells (methods run: r²SCAN+U) used 96 vCPU-minutes.", "Of these, the runs added for the analysis of the band edges (methods run: r²SCAN+U) used 1.8 vCPU-hours.", "A calculation may also rest on runs that weren't added for it."]}}